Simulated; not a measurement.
{"title": "H₂S(g) → SH* + H*, at an adatom and the nearest rest atom (bare Ge and bare Ge) on Ge(111)-2×2 with adatoms", "sort": "dissociative adsorption", "process": "epitaxy on Ge from the vapour, or its doping, pretreatment or contamination", "equation": "H₂S(g) → SH* + H*", "surface": "Ge(111)-2×2 with adatoms: one adatom over a second-layer atom (the T4 site) and one rest atom in each 2×2 unit, as a model of the clean face's larger reconstruction. It is clean. The site is an adatom and the nearest rest atom (Ge and Ge), which are bare. In the equation, * marks a group on the surface.", "molecules": ["hydrogen sulfide"], "series": [{"series": "dissociative adsorption, as the reaction changes (crystal: Ge; face: (111)-2×2 with adatoms; cover of the other sites: none; at an adatom and the nearest rest atom (bare Ge and bare Ge))", "what_changes": "the reaction", "here": "H₂S(g) → SH* + H*"}, {"series": "dissociative adsorption, as the crystal changes (reaction: H₂S(g) → SH* + H*; face: (111)-2×2 with adatoms; cover of the other sites: none; site: an adatom and the nearest rest atom)", "what_changes": "the crystal", "here": "Ge, at an adatom and the nearest rest atom (bare Ge and bare Ge)"}, {"series": "dissociative adsorption, as the face changes (reaction: H₂S(g) → SH* + H*; crystal: Ge; cover of the other sites: none)", "what_changes": "the face", "here": "(111)-2×2 with adatoms, at an adatom and the nearest rest atom (bare Ge and bare Ge)"}], "method": {"slab": "The slab has 8 atomic layers, and was built at the bulk's r²SCAN+rVV10 lattice constants. Its lowest two layers are held, as is the underside's ending of H. The top's reconstruction and cover were chosen, and weren't tested against others. For this record DFT relaxed all but the 36 held atoms of the slab's 111 (Ge₉₉H₁₂), in a periodic cell of 13.86 by 13.86 Å at 60° (1.66 nm²) that is 30 Å high.", "dft": "Plane-wave PAW DFT in our DFT code, with a cutoff of 510 eV (around which the plane waves fade out), a 2×2 mesh of k-points shifted from Γ by 0.5 and 0.5 of a step, Gaussian smearing of 0.02 eV and a dipole correction. Each gas is one molecule in a box, at the same cutoff. Structures were converged on r²SCAN+rVV10's own forces, to 0.03 eV/Å unless a doubt says otherwise, by our optimiser, in which a learned potential only chooses the next point. Each energy is then a single point with a search for lower electronic states, magnetic ones included. The values in HSE06-D3(BJ), rev-vdW-DF2 and RPBE are such single points on r²SCAN+rVV10's structures, and not those methods' own minima or saddles. RPBE has no dispersion term, so can put a state that dispersion binds, as it does a large adsorbed molecule, far too high.", "search": "Paths were searched with the potential PET-MAD (PET-MAD-S 1.6, learned from r²SCAN without spin), with D3(BJ) added. From 4 choices of reacting atoms it relaxed 97 poses with the bonds half made, tried to climb from 6 of them to saddles, and drove the bonds from 10 other starts, and found 15 paths, repeats included. The choices were of these sorts: SH goes to the Ge adatom and H to the Ge rest atom; SH goes to the Ge rest atom and H to the Ge adatom. 2 of the lowest paths were then tried in DFT. The record gives one that runs downhill from the gas if there is one, and otherwise the lowest, preferring those without side reactions. Each saddle has a negative curvature in DFT, and was followed down on both sides. A lower path, or another reaction altogether, may exist. Any barrier between the gas and the path's start wasn't searched for in DFT.", "zero_point_terms": "They are harmonic, from the vibrations of 14 atoms at and around the reacting bonds, with all the others held. Each is for r²SCAN+rVV10's own states, and needn't suit a method whose value is between others.", "warnings": "The optimiser's points go through the program's interface for dynamics, which can warn of a trajectory's energy whenever the search jumps to an unrelated structure. A real change of electronic state at a given structure shows against its single point, and is then listed as a doubt."}, "known_errors": ["This sort of step missed our check against measurements. Against 3 measured activation energies of hydrides' and HCl's sticking on Si(001) and Ge(001), with zero-point terms added and the lowest of our mechanisms for each, r²SCAN+rVV10 was off by 0.33 eV on average (98% of their mean size), and too low in each. On the same structures the error was 0.26 eV (77%) in HSE06-D3(BJ), 0.21 eV (62%) in rev-vdW-DF2, 0.19 eV (57%) in RPBE. An apparent activation energy of sticking is only a rough measure of the saddle's energy from the gas.", "In 94 random steps of this kind, a second search with two to four times the tries found a path more than 0.1 eV lower, or one with no barrier, in 6, where barriers averaged 1.0 eV. Six slower ones hadn't ended, and neither search can find a mechanism that wasn't among its routes.", "On our structures, mostly of non-metals, VASP's single points repeated 133 of r²SCAN+rVV10's barriers to 0.008 eV on average (1% of their mean size), and 159 reaction energies to 0.012 eV (1%). A finer k-mesh moved such values by under 0.01 eV on average (under 1%), and by 0.17 eV at most.", "Energies are electronic ones, extrapolated to no smearing, with no zero-point, thermal or entropy terms and no spin–orbit coupling. They hold for this slab and coverage, and the slab's size wasn't varied for this case."], "reacting_bonds": {"site_and_mechanism": "SH goes to the Ge adatom and H to the Ge rest atom", "bonds_to_form": ["S112–Ge110", "H113–Ge3"], "bonds_to_break": ["S112–H113"], "bonds_free_to_break_or_stay": ["Ge110–Ge4"]}, "outcome": "One saddle was found on the path.", "values": [{"quantity": "barrier", "definition": "The energy of the saddle less that of the adsorbed complex. The path itself starts 0.04 eV above the latter, and no barrier between those two was calculated.", "eV": {"r²SCAN+rVV10": 0.2, "HSE06-D3(BJ)": 0.27, "rev-vdW-DF2": 0.25, "RPBE": 0.25}, "agreement": "The slab's 3 methods with dispersion span 0.07 eV, or 35% of r²SCAN+rVV10's value.", "zero_point_term_to_add_eV": {"r²SCAN+rVV10": -0.06}}, {"quantity": "saddle's energy from the gas", "definition": "The energy of the saddle less that of the reactants apart. It's negative where the saddle lies below the gas's level.", "eV": {"r²SCAN+rVV10": -0.11, "HSE06-D3(BJ)": -0.12, "rev-vdW-DF2": -0.03, "RPBE": 0.34}, "agreement": "The slab's 3 methods with dispersion agree on the sign, and span 0.09 eV, or 82% of r²SCAN+rVV10's value. RPBE, without dispersion, has the opposite sign to r²SCAN+rVV10.", "zero_point_term_to_add_eV": {"r²SCAN+rVV10": -0.03}}, {"quantity": "reverse barrier", "definition": "The energy of the saddle less that of the path's end.", "eV": {"r²SCAN+rVV10": 1.06, "HSE06-D3(BJ)": 1.12, "rev-vdW-DF2": 0.81, "RPBE": 1.0}, "agreement": "The slab's 3 methods with dispersion span 0.31 eV, or 29% of r²SCAN+rVV10's value.", "zero_point_term_to_add_eV": {"r²SCAN+rVV10": -0.08}}, {"quantity": "largest rise", "definition": "Each method's own largest rise from one state to a later one, between the reactants and the products, among the states that it calculated. In r²SCAN+rVV10 it's from the adsorbed complex to the saddle.", "eV": {"r²SCAN+rVV10": 0.2, "HSE06-D3(BJ)": 0.27, "rev-vdW-DF2": 0.25, "RPBE": 0.34}, "agreement": "The slab's 3 methods with dispersion span 0.07 eV, or 35% of r²SCAN+rVV10's value.", "zero_point_term_to_add_eV": {"r²SCAN+rVV10": -0.06}}, {"quantity": "adsorption energy", "definition": "The energy of the adsorbed complex less that of the reactants apart. It's negative where the gas binds, before it reacts. Only places near the reacting sites were searched.", "eV": {"r²SCAN+rVV10": -0.31, "HSE06-D3(BJ)": -0.38, "rev-vdW-DF2": -0.27, "RPBE": 0.09}, "agreement": "The slab's 3 methods with dispersion agree on the sign, and span 0.11 eV, or 35% of r²SCAN+rVV10's value. RPBE, without dispersion, has the opposite sign to r²SCAN+rVV10.", "zero_point_term_to_add_eV": {"r²SCAN+rVV10": 0.03}}, {"quantity": "reaction energy", "definition": "The energy of the path's end less that of the reactants apart. It's negative where the step releases energy. The product is the minimum in which this path ends, and may not be the lowest.", "eV": {"r²SCAN+rVV10": -1.17, "HSE06-D3(BJ)": -1.24, "rev-vdW-DF2": -0.84, "RPBE": -0.66}, "agreement": "The slab's 3 methods with dispersion agree on the sign, and span 0.40 eV, or 34% of r²SCAN+rVV10's value. RPBE, without dispersion, has the same sign as r²SCAN+rVV10.", "zero_point_term_to_add_eV": {"r²SCAN+rVV10": 0.05}}], "rate_constants": {"about": "log₁₀ of rates in s⁻¹ over one saddle at one site, by harmonic transition-state theory. Each takes its method's energies, and r²SCAN+rVV10's quantum vibrations of the atoms that the zero-point terms cover, with those under 50 cm⁻¹ raised to that. The spread is that of the methods with dispersion. It isn't the whole error, since tunnelling, other paths, anharmonic motion and the other atoms' entropy are left out. None is given where a barrier is too low for the theory, or from a molecule that the method binds by under 3kT. They haven't been checked against measurements, and aren't rates of growth or etching.", "tables": [{"of": "From the gas over the saddle. It's for a free site and an ideal gas at 1 Torr, and holds while adsorbed molecules mostly desorb again. None is given where they would mostly fill the site.", "rates": [{"celsius": 300, "log10_per_second": {"r²SCAN+rVV10": 3.1, "HSE06-D3(BJ)": 3.2, "rev-vdW-DF2": 2.4, "RPBE": -0.9}, "spread_in_decades": 0.8}, {"celsius": 400, "log10_per_second": {"r²SCAN+rVV10": 3.0, "HSE06-D3(BJ)": 3.0, "rev-vdW-DF2": 2.4, "RPBE": -0.4}, "spread_in_decades": 0.6}, {"celsius": 500, "log10_per_second": {"r²SCAN+rVV10": 2.9, "HSE06-D3(BJ)": 2.9, "rev-vdW-DF2": 2.4, "RPBE": 0.0}, "spread_in_decades": 0.5}]}, {"of": "From the adsorbed complex over the saddle. The molecule can desorb instead, so this doesn't rank gases by how readily they react.", "rates": [{"celsius": 300, "log10_per_second": {"r²SCAN+rVV10": 9.5, "HSE06-D3(BJ)": 8.9, "rev-vdW-DF2": 9.1, "RPBE": null}, "spread_in_decades": 0.6}, {"celsius": 400, "log10_per_second": {"r²SCAN+rVV10": 9.7, "HSE06-D3(BJ)": 9.1, "rev-vdW-DF2": 9.3, "RPBE": null}, "spread_in_decades": 0.6}, {"celsius": 500, "log10_per_second": {"r²SCAN+rVV10": 9.8, "HSE06-D3(BJ)": 9.3, "rev-vdW-DF2": 9.4, "RPBE": null}, "spread_in_decades": 0.5}]}, {"of": "Backwards from the path's end over the saddle.", "rates": [{"celsius": 300, "log10_per_second": {"r²SCAN+rVV10": 4.0, "HSE06-D3(BJ)": 3.4, "rev-vdW-DF2": 6.2, "RPBE": 4.5}, "spread_in_decades": 2.8}, {"celsius": 400, "log10_per_second": {"r²SCAN+rVV10": 5.3, "HSE06-D3(BJ)": 4.8, "rev-vdW-DF2": 7.2, "RPBE": 5.7}, "spread_in_decades": 2.4}, {"celsius": 500, "log10_per_second": {"r²SCAN+rVV10": 6.3, "HSE06-D3(BJ)": 5.9, "rev-vdW-DF2": 7.9, "RPBE": 6.7}, "spread_in_decades": 2.0}]}]}, "states": {"about": "All of these are r²SCAN+rVV10's, unless a key names another method. An atom's number is its place in the cell, and a bonded neighbour is any atom within about 1.3 times the sum of the covalent radii, which at a saddle can be a mere contact. Energies count from the surface before the step, with any arriving gas far away. An imaginary wavenumber is from DFT's curvature along a direction that the optimiser's model gave, so its size is a lower limit. Stiff vibrations are the harmonic ones above 1300 cm⁻¹, of the atoms around the reacting bonds alone. Bader's charges are left out where their basins were doubtful, and on a slab with covalent bonds between like atoms, where their signs can mislead. Löwdin's are on another scale, and are too positive by the electrons that their orbitals miss, as their mean shows. A slab's gap and edges are those of the whole thin slab at its k-points, surface states and underside included, so they aren't the material's own. Those points omit Γ, so they can overstate even the slab's gap, and serve only to compare states. Where a molecule has no bound empty level, its LUMO is a state of its box. The dipole is the whole cell's, and is positive where its positive end is on top.", "in_order": [{"state": "the surface before the step", "is": "a minimum", "lengths_Å": {"Ge110–Ge4": 2.63}, "bonded_neighbours_Å": {"Ge3": "Ge14 2.48, Ge17 2.48, Ge15 2.48", "Ge4": "Ge16 2.49, Ge13 2.50, Ge18 2.50, Ge110 2.63", "Ge110": "Ge16 2.59, Ge2 2.62, Ge4 2.63, Ge6 2.63"}, "loewdin_charges_e": {"Ge3": -0.09, "Ge4": 0.03, "Ge110": 0.11, "mean of all atoms": 0.03}, "gap_eV": {"r²SCAN+rVV10": 0.6, "HSE06-D3(BJ)": 0.87}, "band_edges_from_the_vacuum_eV": {"r²SCAN+rVV10": {"highest_filled": -4.81, "lowest_empty": -4.21}, "HSE06-D3(BJ)": {"highest_filled": -4.88, "lowest_empty": -4.01}}, "dipole_e_Å": -0.26}, {"state": "the arriving gas", "is": "a molecule of H₂S", "lengths_Å": {"S112–H113": 1.34}, "stiff_vibrations_per_cm": [2704, 2718], "bonded_neighbours_Å": {"S112": "H113 1.34, H114 1.34", "H113": "S112 1.34"}, "loewdin_charges_e": {"S112": -0.18, "H113": 0.17, "mean of all atoms": 0.05}, "homo_lumo_gap_eV": {"r²SCAN+rVV10": 6.17, "HSE06-D3(BJ)": 6.45}}, {"state": "the adsorbed complex", "is": "a minimum off the path, the lowest that was found with the gas whole, which may lie at another site", "energy_eV": -0.31, "lengths_Å": {"S112–H113": 1.34, "S112–Ge12": 3.67, "S112–Ge10": 3.77}, "stiff_vibrations_per_cm": [2671, 2687], "bonded_neighbours_Å": {"Ge10": "Ge19 2.49, Ge22 2.50, Ge24 2.50, Ge111 2.63", "Ge12": "Ge22 2.50, Ge14 2.50, Ge23 2.50, Ge109 2.63", "S112": "H113 1.34, H114 1.34", "H113": "S112 1.34"}, "loewdin_charges_e": {"Ge10": 0.03, "Ge12": 0.03, "S112": -0.13, "H113": 0.16, "mean of all atoms": 0.03}, "gap_eV": {"r²SCAN+rVV10": 0.59, "HSE06-D3(BJ)": 0.87}, "dipole_e_Å": -0.24}, {"state": "the path's start", "is": "a minimum", "energy_eV": -0.27, "lengths_Å": {"S112–Ge110": 3.13, "H113–Ge3": 2.74, "S112–H113": 1.36, "Ge110–Ge4": 2.7}}, {"state": "the saddle", "is": "a saddle", "energy_eV": -0.11, "lengths_Å": {"S112–Ge110": 2.57, "H113–Ge3": 1.91, "S112–H113": 1.59, "Ge110–Ge4": 3.08}, "angles_deg": {"H113–S112–Ge110": 99, "Ge4–Ge110–S112": 174, "S112–H113–Ge3": 165}, "imaginary_wavenumber_per_cm": 371, "stiff_vibrations_per_cm": [2680], "bonded_neighbours_Å": {"Ge3": "H113 1.91, Ge17 2.45, Ge14 2.45, Ge15 2.45", "Ge4": "Ge16 2.46, Ge13 2.49, Ge18 2.50", "Ge110": "S112 2.57, Ge2 2.58, Ge6 2.59, Ge16 2.81", "S112": "H114 1.34, H113 1.59, Ge110 2.57", "H113": "S112 1.59, Ge3 1.91"}, "loewdin_charges_e": {"Ge3": -0.09, "Ge4": 0.02, "Ge110": 0.12, "S112": -0.07, "H113": 0.08, "mean of all atoms": 0.03}, "gap_eV": {"r²SCAN+rVV10": 0.56, "HSE06-D3(BJ)": 0.82}, "dipole_e_Å": -0.19}, {"state": "the path's end", "is": "a minimum", "energy_eV": -1.17, "lengths_Å": {"S112–Ge110": 2.26, "H113–Ge3": 1.54, "S112–H113": 4.97, "Ge110–Ge4": 2.64}, "stiff_vibrations_per_cm": [2052, 2675], "bonded_neighbours_Å": {"Ge3": "H113 1.54, Ge15 2.43, Ge14 2.43, Ge17 2.43", "Ge4": "Ge16 2.47, Ge13 2.51, Ge18 2.52, Ge110 2.64", "Ge110": "S112 2.26, Ge2 2.59, Ge6 2.62, Ge4 2.64, Ge16 2.88", "S112": "H114 1.34, Ge110 2.26", "H113": "Ge3 1.54"}, "loewdin_charges_e": {"Ge3": 0.1, "Ge4": -0.01, "Ge110": 0.23, "S112": -0.21, "H113": -0.01, "mean of all atoms": 0.03}, "gap_eV": {"r²SCAN+rVV10": 0.53, "HSE06-D3(BJ)": 0.8}, "dipole_e_Å": -0.32}]}, "structures": {"about": "Positions in Å of the reacting groups and the atoms that hold them, with the vacuum along +z. The slab is periodic in its plane, so two bonded atoms may be printed a cell apart. The minima and saddles are r²SCAN+rVV10's.", "the path's start": "Ge2 9.28 0.11 18.03; Ge3 5.77 2.00 18.72; Ge4 12.58 2.00 18.02; Ge6 9.28 3.90 18.03; Ge13 13.76 -0.14 17.51; Ge14 6.84 0.14 17.49; Ge15 3.61 2.01 17.51; Ge16 10.38 2.01 16.86; Ge17 6.84 3.87 17.49; Ge18 13.77 4.15 17.51; Ge110 10.31 2.00 19.49; S112 8.32 2.00 21.91; H113 7.36 1.95 20.96; H114 8.29 3.35 21.93", "the saddle": "Ge2 9.27 0.13 18.06; Ge3 5.79 2.00 18.52; Ge4 12.59 2.00 18.06; Ge6 9.27 3.88 18.05; Ge13 13.76 -0.13 17.51; Ge14 6.87 0.09 17.43; Ge15 3.55 2.01 17.51; Ge16 10.41 2.01 16.92; Ge17 6.87 3.92 17.43; Ge18 13.77 4.14 17.51; Ge110 9.98 2.00 19.69; S112 7.93 1.89 21.24; H113 6.78 1.94 20.15; H114 7.81 3.22 21.44", "the path's end": "Ge2 9.38 0.18 18.11; Ge3 5.77 2.00 18.21; Ge4 12.49 2.00 18.12; Ge6 9.37 3.83 18.11; Ge13 13.72 -0.11 17.53; Ge14 6.95 0.02 17.47; Ge15 3.46 2.01 17.45; Ge16 10.39 2.01 16.81; Ge17 6.95 3.99 17.47; Ge18 13.72 4.11 17.53; Ge110 10.37 1.99 19.69; S112 10.21 1.85 21.93; H113 5.75 2.00 19.75; H114 10.72 3.08 22.11"}, "run_times": ["relaxations with the learned potential PET-MAD and D3(BJ) (111 atoms): 57 s on 8 vCPUs (AMD EPYC).", "search for the step's paths with the learned potential PET-MAD and D3(BJ) (114 atoms): 1,542 s on 16 vCPUs (AMD EPYC).", "r²SCAN+rVV10 relaxation in our DFT code, with the learned potential PET-MAD choosing the steps, 4 runs (111 to 114 atoms): 97 to 902 s each on 16 vCPUs (AMD EPYC, Intel Xeon).", "r²SCAN+rVV10 single point in our DFT code, with a search for lower electronic states, 7 runs (111 to 114 atoms): 331 to 1,236 s each on 16 vCPUs (AMD EPYC, Intel Xeon, Intel Xeon 6975P-C, Intel Xeon Platinum 8259CL).", "r²SCAN+rVV10 relaxation of a molecule in our DFT code, with the learned potential PET-MAD choosing the steps (3 atoms): 16 s on 8 vCPUs (AMD EPYC).", "r²SCAN+rVV10 single point of a molecule in our DFT code, with a search for lower electronic states (3 atoms): 17 s on 8 vCPUs (AMD EPYC).", "r²SCAN+rVV10 search for saddles and their ends in our DFT code, with the learned potential PET-MAD choosing the steps (114 atoms): 2,380 s on 16 vCPUs (Intel Xeon).", "rev-vdW-DF2 single point of a molecule in our DFT code, with a search for lower electronic states (3 atoms): 11 s on 8 vCPUs (AMD EPYC).", "RPBE single point of a molecule in our DFT code, with a search for lower electronic states (3 atoms): 8 s on 8 vCPUs (AMD EPYC).", "HSE06-D3(BJ) single point of a molecule in our DFT code, with a search for lower electronic states (3 atoms): 14 s on 8 vCPUs (AMD EPYC).", "rev-vdW-DF2 single point in our DFT code, with a search for lower electronic states (111 atoms): 1,041 s on 16 vCPUs (Intel Xeon).", "RPBE single point in our DFT code, with a search for lower electronic states (111 atoms): 260 s on 16 vCPUs (AMD EPYC).", "HSE06-D3(BJ) single point in our DFT code, with a search for lower electronic states (111 atoms): 1,882 s on 32 vCPUs (Intel Xeon).", "rev-vdW-DF2 single points on 3 structures in our DFT code, with a search for lower electronic states (114 atoms): 4,881 s on 16 vCPUs (Intel Xeon).", "RPBE single points on 3 structures in our DFT code, with a search for lower electronic states (114 atoms): 1,296 s on 16 vCPUs (Intel Xeon).", "HSE06-D3(BJ) single points on 3 structures in our DFT code, with a search for lower electronic states (114 atoms): 111 s on one H100.", "r²SCAN+rVV10 force constants by finite differences in our DFT code, 4 runs (111 to 114 atoms): 2,016 to 5,063 s each on 16 vCPUs (AMD EPYC, Intel Xeon).", "r²SCAN+rVV10 force constants by finite differences in our DFT code (3 atoms): 31 s on 8 vCPUs (AMD EPYC)."]}